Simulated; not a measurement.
{"formula": "KAgPdF6", "space_group": "P312", "property": "spin–orbit splittings at the band edges", "method": {"name": "r²SCAN with spin–orbit coupling", "program": "dft", "known_error": "In our tests on 11 semiconductors with no atom heavier than tellurium, r²SCAN's split-off energies were typically 5% under the measured ones (in Carrier and Wei, arXiv:cond-mat/0403409), while its gaps are usually too narrow, and its spin splittings have had only one test against measurement (Sakano et al., arXiv:1205.3005)."}, "notes": ["The bands, and so the gap, were made self-consistent with spin–orbit coupling, with no atom moved.", "Coordinates of k are in the reciprocal axes of the conventional cell.", "The remaining notes are on the crystal's structure and ground state.", "r²SCAN puts Cu's and Ag's filled d levels too high, so such a compound's gap is typically 1 to 2 eV too narrow, and can close."], "structure": {"cell": {"a": 5.938, "c": 5.116}, "sites": [["K", "1a", 0, 0, 0], ["Ag", "1d", "1/3", "2/3", 0.5], ["Pd", "1f", "2/3", "1/3", 0.5], ["F", "6l", 0.3994, 0.0601, 0.7077]], "relaxed_in": "r²SCAN", "starting_structure": "a calculated one from the Alexandria database"}, "values": {"r²SCAN_gap_without_the_coupling_eV": 1.48, "r²SCAN_gap_with_the_coupling_eV": 1.38, "valence_top_at": "near k = (0.33, 0.33, 0.25)", "conduction_bottom_at": "near k = (0.67, −0.33, 0.25)", "valence_spin_splitting_meV": 40, "conduction_spin_splitting_meV": 17}, "ground_state": {"method": "r²SCAN", "program": "dft", "energy_above_hull_meV_per_atom": 38, "magnetic_order": "none"}, "notes_on_the_results": {"notes": ["Without the coupling, neither edge is a threefold level that lies clear of the other bands, so no split-off energy is given.", "Spins at the valence edge: the band's two branches lie 40 meV apart, with their spins along [0 0 1]. The edge is a valley away from the k-points at which time reversal makes them meet, so it has no linear coefficient.", "Spins at the conduction edge: the band's two branches lie 17 meV apart, with their spins along [0 0 1]. The edge is a valley away from the k-points at which time reversal makes them meet, so it has no linear coefficient."]}, "run_times": {"this_property": ["r²SCAN+SOC single point with band energies (9 atoms, 80 k-points, with a search for the band edges over many further k-points): 24 s on 16 vCPUs (Intel Xeon)."]}}